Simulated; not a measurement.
{"formula": "Cu2(OH)3Cl", "space_group": "P2_1/m", "property": "band gap", "method": {"name": "HSE06, without phonons or spin–orbit coupling", "program": "dft", "known_error": "In our tests on nine magnetic oxides of copper, HSE06's gap was always wider than the measured one, by 1.4 eV on average."}, "notes": ["Whether the gap is direct is judged in the zone of the magnetic cell, which is twice as large as the crystal's primitive cell and folds its bands.", "Excitations within a partly filled d shell can absorb light far below this gap.", "The remaining notes are on the crystal's structure and ground state.", "A real form can lie above another if it is made at high pressure or temperature. DFT can also misrank two forms, as r²SCAN puts rutile above anatase, and hcp Co above bcc.", "r²SCAN+rVV10 can choose the wrong magnetic order, or give one to a crystal that really has none."], "caution": "The crystal's structure or ground state is in some doubt; see the notes after the results.", "structure": {"cell": {"a": 5.606, "b": 6.053, "c": 5.674, "beta": 93.36}, "sites": [["Cu", "2a", 0, 0, 0], ["Cu", "2e", 0.5026, 0.25, 0.9866], ["O", "2e", 0.1241, 0.25, 0.1735], ["O", "4f", 0.3157, 0.5056, 0.8572], ["H", "2e", 0.0692, 0.25, 0.3329], ["H", "4f", 0.3001, 0.5314, 0.6868], ["Cl", "2e", 0.7897, 0.25, 0.6235]], "relaxed_in": "r²SCAN+rVV10", "starting_structure": "a measured one from the Crystallography Open Database"}, "values": {"band_gap_eV": 3.54, "gap_type": "indirect", "least_direct_gap_eV": 3.79, "sizes_of_the_largest_moments_within_atomic_spheres_μB": {"Cu": 0.78}}, "ground_state": {"method": "r²SCAN+rVV10", "program": "dft", "energy_above_hull_meV_per_atom": 6, "band_gap_eV": 1.05, "magnetic_order": "antiferromagnetic"}, "notes_on_the_results": {"notes": ["The remaining notes are on the crystal's structure and ground state.", "The crystal lies 6 meV per atom above another structure of this formula, one from the Materials Project in space group P2_1/c."]}, "run_times": {"this_property": ["HSE06 single point with band energies (36 atoms, 24 k-points, bands at 5 k-points, spin-polarised): 98 s on 16 vCPUs (AMD EPYC)."]}}